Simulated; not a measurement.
{"formula": "La3Ni2Zn7", "space_group": "R-3m", "property": "Bader charges", "method": {"name": "r²SCAN, with Bader's analysis of the density", "program": "our DFT code", "known_error": "In our tests on over 100 crystals, our DFT code's and VASP's mean charges of an element differed by 0.01 e in the median, and by about 0.3 e at most, in perchlorates, where our DFT code's match a calculation with all the electrons."}, "notes": ["Sites are numbered by element in the order of the structure's list, and are given only where an element's atoms differ by 0.05 e or more.", "A Bader charge is not an oxidation state: in a salt it's usually smaller, and in an alloy it also counts how the atoms share the space.", "Our own script averages the atoms' charges, and gives any maximum of the density on a bond between two like atoms of a non-metal or metalloid to those atoms.", "Electrons between the atoms, as in an electride, count as an atom's unless the density has a maximum there."], "structure": {"cell": {"a": 5.575, "c": 24.807}, "sites": [["La", "3a", 0, 0, 0], ["La", "6c", 0, 0, 0.1542], ["Ni", "6c", 0, 0, 0.3284], ["Zn", "3b", 0, 0, 0.5], ["Zn", "18h", 0.1569, 0.8431, 0.408]], "relaxed_in": "r²SCAN", "starting_structure": "a calculated one from the Alexandria database"}, "values": {"mean_charges_e": {"La": 1.16, "Ni": -0.48, "Zn": -0.36}, "charges_of_unlike_sites_e": {"La1": 1.45, "La2": 1.01, "Zn1": -0.65, "Zn2": -0.31}, "mean_basin_volumes_Å3": {"La": 23.2, "Ni": 15.1, "Zn": 17.5}}, "ground_state": {"method": "r²SCAN", "program": "our DFT code", "energy_above_hull_meV_per_atom": 76, "magnetic_order": "none"}, "run_times": {"this_property": ["Our DFT code, r²SCAN single point with Bader charges (12 atoms, 392 k-points): 42 s on 4 vCPUs (AMD EPYC)."]}}